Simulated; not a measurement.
{"formula": "Ba2Bi", "space_group": "I4/mmm", "property": "relaxed structure and formation energy", "method": {"name": "r²SCAN+rVV10", "program": "our DFT code", "known_error": "On compounds with a large volume per atom in our tests, it missed measured formation enthalpies by 0.06 eV per atom and volumes by 1.7% on average."}, "notes": ["A learned potential took the relaxation's first steps, and DFT finished it. No distortion of lower symmetry was looked for, except any that an order of spins or orbitals brings, so the crystal may be unstable against one.", "The values with spin–orbit coupling rest on a further run, with no atom moved. All the others leave it out. In our tests on six compounds, our DFT code and VASP differed by 0.01 eV per atom on average in the coupling's effect on the formation energy.", "The hull is built from a list of measured and predicted phases of these elements, in the same method. Most of those were relaxed by a learned potential and then loosely by DFT, which in a few left the potential's cell as it was.", "Without spin–orbit coupling, which lowers free atoms of Tl, Pb, Bi and Po, the cohesive energy is too high.", "The states at the Fermi level are averaged over about 0.1 eV.", "A label such as Ba1 counts that element's sites, in the structure's order.", "The formation energy is relative to bcc Ba and rhombohedral Bi.", "Our list of phases has no other structure of this formula, so none was compared."], "values": {"formation_energy_eV_per_atom": -1.007, "energy_above_hull_meV_per_atom": 20, "cohesive_energy_eV_per_atom": 3.34, "band_gap_eV": 0.0, "states_at_fermi_level_per_eV_per_atom": 0.41, "unenhanced_sommerfeld_coefficient_mJ_per_K2_per_mol_of_atoms": 0.97, "density_g_per_cm3": 6.04, "volume_Å3_per_atom": 44.33, "magnetic_order": "none", "formation_energy_with_spin_orbit_eV_per_atom": -0.99, "band_gap_with_spin_orbit_eV": 0.0, "states_at_fermi_level_with_spin_orbit_per_eV_per_atom": 0.41, "dimensions_of_bonding": 3, "is_polar": false, "nearest_neighbours_Å": {"Ba–Bi": 3.57}, "neighbours": {"Ba1": "4 Bi at 3.69 Å and 8 Ba (4 at 3.72 and 4 at 4.34 Å)", "Ba2": "5 Bi (1 at 3.57 and 4 at 3.82 Å) and 8 Ba (4 at 4.34 and 4 at 4.60 Å)", "Bi": "9 Ba (1 at 3.57, 4 at 3.69 and 4 at 3.82 Å)"}, "lowest_mixture_of_other_formulas": [{"formula": "Ba5Bi3", "space_group": "P6_3/mcm", "share_of_atoms": 0.889, "formation_energy_eV_per_atom": -1.155, "structure_is_from": "the Materials Project"}, {"formula": "Ba", "share_of_atoms": 0.111}], "energy_above_that_mixture_meV_per_atom": 20}, "structure": {"cell": {"a": 5.265, "c": 19.186}, "sites": [["Ba", "4c", 0, 0.5, 0], ["Ba", "4e", 0, 0, 0.1796], ["Bi", "4e", 0, 0, 0.3656]], "relaxed_in": "r²SCAN+rVV10", "before_relaxation": {"source": "a calculated one from the Materials Project", "space_group": "I4/mmm", "cell": {"a": 5.354, "c": 19.329}, "sites": [["Ba", "4c", 0, 0.5, 0], ["Ba", "4e", 0, 0, 0.18], ["Bi", "4e", 0, 0, 0.3659]]}}, "notes_on_the_results": {"notes": ["The relaxed crystal is itself among the listed phases, one from the Materials Project, and the Materials Project or the COD lists a sample in its space group.", "No lower state came from starting with parallel or opposed spins. The first, coarse run had moments, which died in the relaxation."]}, "run_times": {"relaxation_and_ground_state": ["Our DFT code, r²SCAN+rVV10 single point, 7 runs: from 7 s (6 atoms, 128 k-points, light settings) to 62 s (12 atoms, 64 k-points, spin-polarised, light settings) on 4 vCPUs, summing to 2.7 min.", "Our DFT code, r²SCAN+rVV10 single point (12 atoms, 64 k-points, spin-polarised, light settings): 17 s on 16 vCPUs (AMD EPYC).", "Our DFT code, r²SCAN+rVV10 relaxation, 3 runs (6 atoms): from 21 s (392 k-points, 4 steps) to 38 s (147 k-points, spin-polarised, 6 steps) on 16 vCPUs (AMD EPYC), summing to 86 s.", "Our DFT code, r²SCAN+rVV10 single point with band energies (6 atoms, 243 k-points, bands at 87 k-points): 8 s on 16 vCPUs (AMD EPYC).", "Our DFT code, r²SCAN+rVV10 single point with density of states (6 atoms, 64 k-points, 512-point k-mesh for the density of states): 13 s on 4 vCPUs (AMD EPYC).", "Our DFT code, r²SCAN+rVV10+SOC single point with density of states (6 atoms, 64 k-points, 512-point k-mesh for the density of states): 36 s on 16 vCPUs (AMD EPYC).", "Together these used 51 vCPU-minutes."]}}